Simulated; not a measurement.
{"formula": "Hg3ZnS4", "space_group": "P-43m", "property": "point defect", "of": {"defect": "N on S's site"}, "method": {"name": "r²SCAN+rVV10 supercell at one k-point, searched from several starting structures in PBEsol, corrected for its size, and set against HSE06's band edges", "program": "VASP 6.6.1, with our DFT code for the band edges and the permittivity, and pydefect 0.10.1 for the correction", "known_error": "Twenty-four acceptors' levels were 0.26 eV from measured ones on average, and mostly too deep; formation energies were 0.5 eV off for Schottky and Frenkel pairs, nearly all in halides, and a like calculation of neutral oxygen vacancies was 0.8 eV off."}, "notes": ["Charges from +3 to −1 were calculated, in a supercell of 48 atoms whose images lie 10.0 Å apart. There, at one mean-value k-point, away from Γ, VASP relaxed 18 defect structures with PBEsol, and then, with r²SCAN+rVV10, the best at each charge that the defect held. A relaxation stops, often at its first step in the second functional, once it is predicted to gain under 4 meV more in the first or 8 meV in the second, and that gain is counted. One that runs out of steps may have up to 50 meV left. The size correction (after Kumagai and Oba) uses a static permittivity of 18.5, from our DFT code's perturbation theory with r²SCAN. That functional gives this crystal a direct gap of only 0.44 eV, so the permittivity is a rough one, from a coarse k-mesh that avoids the points of high symmetry.", "Only the nearest neighbours are listed, so longer bonds may be left out."], "caution": "Some of these results are doubtful; see the notes after them.", "structure": {"cell": {"a": 5.757}, "sites": [["Hg", "3c", 0, 0.5, 0.5], ["Zn", "1a", 0, 0, 0], ["S", "4e", 0.2343, 0.2343, 0.2343]], "relaxed_in": "r²SCAN+rVV10", "starting_structure": "a calculated one from the Alexandria database"}, "values": {"stable_charges": null, "transition_levels": null, "formation_energy_with_fermi_level_at_valence_band_top_eV": null, "formation_energy_with_fermi_level_in_mid_gap_eV": null}, "ground_state": {"method": "r²SCAN+rVV10", "program": "our DFT code", "energy_above_hull_meV_per_atom": 42, "magnetic_order": "none"}, "notes_on_the_results": {"notes": ["The band edges are HSE06's, by our DFT code, 1.0 eV apart. Aligned by the mean electrostatic potential, HSE06's valence-band top lies 0.35 eV below r²SCAN+rVV10's, and its conduction-band bottom 0.30 eV above r²SCAN+rVV10's, whose gap is 0.40 eV with the supercell's settings. These values leave out spin–orbit coupling, which narrows the ground state's gap by 0.04 eV. Unless it is said below, a deep level stays put while those edges move, so its depth changes by that edge's shift.", "The defect's levels aren't settled, since at a charge of +3 the whole cell rearranged. Started from the same rearrangement, the perfect supercell gains nothing that matters in PBEsol, so the rearrangement is the defect's own, and reaches too far for this cell.", "The study goes on without counting those runs of the defect, so none of the numbers below is settled. That leaves no calculated state at a charge of +3, though one there may be stable. It may lie far lower, so any formation energy below may be far too high, and any charge beyond those that were calculated is a guess. As the Fermi level rises through the gap, the defect's charge goes from +2 to −1. (+2/−1) lies 0.37 eV above the valence-band top and 0.67 eV below the conduction-band bottom. It takes more than one electron at once (negative U), and there the charge +1 lies 0.11 eV higher and 0 lies 0.18 eV higher. A missing state could only deepen the acceptor level.", "At a charge of −1, it has 1 Zn at 1.95 Å and 3 Hg at 2.19 Å, where S had 1 Zn at 2.34 Å and 3 Hg at 2.55 Å. At a charge of +2, with one unpaired electron and 60% of the atoms' spin on one N, it has 1 S at 1.64 Å, 1 Zn at 1.95 Å and 1 Hg at 2.26 Å, where S had 1 Zn at 2.34 Å and 3 Hg at 2.55 Å (of which 2 Hg are now 3.66 to 4.43 Å away), and lies 1.5 Å off the site, and one S atom has moved 0.8 Å towards the defect's site.", "Formation energy, not settled: 3.84 eV with the Fermi level in mid-gap (3.25 eV at the valence-band top and 3.32 eV at the conduction-band bottom), under the conditions of growth that favour the defect most, with chemical potentials, counted from the elements at 0 K, of −1.03 eV for N and −0.48 eV for S, in equilibrium with elemental Hg, N₂ gas at 1000 K and 1 bar and solid HgS from the Materials Project. These energies put the crystal 42 meV per atom above its competing phases of other formulas, so it is taken as level with them, which narrows the chemical potentials' range or fixes them.", "At a charge of 0 the defect can capture an electron from the conduction-band bottom, which frees 0.85 eV. Its luminescence isn't settled, since its levels aren't, so these numbers are only for information. The atoms then move, by 2.5 amu^½ Å in mass-weighted distance, and give 0.14 eV to phonons, so the emission peaks at 0.71 eV. Of that relaxation, 0.10 eV is the correction for the cell's size, mostly for the ions' polarisation beyond it. The motion and its forces are only those within the cell. They relax too little within the cell for the phonons' energy to be told from noise, but by a classical estimate the band is 0.20 eV wide at half its height at 300 K. As it came, that energy is 26 meV, for a Huang–Rhys factor of 5.4, which is only for information. The two states' parabolas cross 0.88 eV up, which is the classical barrier to capture without light. Any error in HSE06's gap passes into these energies. This capture is at the level (0/−1), 0.19 eV above the valence-band top and 0.85 eV below the conduction-band bottom. That isn't among the levels above, since the state at a charge of 0 misses being stable by 0.18 eV where it comes nearest. In that state, with one unpaired electron and 32% of the atoms' spin on one N, it has 1 Zn at 1.96 Å and 3 Hg at 2.20 to 2.23 Å, where S had 1 Zn at 2.34 Å and 3 Hg at 2.55 Å.", "At a charge of +3 at least one starting structure didn't settle, or rearranged the whole cell, and is left out.", "These further numbers aren't settled. A state at a charge of +3 isn't counted, since the whole cell rearranged. If it is counted, then by r²SCAN+rVV10's own states, at +3, +2, +1, 0 and −1, (+3/−1) lies 0.43 eV above the valence-band top.", "The remaining notes are on the crystal's structure and ground state.", "In r²SCAN+rVV10, a gap as narrow as this crystal's is often half the real one, or less."]}, "run_times": {"this_property": ["Our DFT code, r²SCAN single point, 2 runs (8 atoms): 4 s (54 k-points) and 6 s (256 k-points) on 4 vCPUs (AMD EPYC).", "Our DFT code, r²SCAN single point with band energies, 3 runs (8 atoms): from 5 s (128 k-points, bands at 2 k-points) to 12 s (128 k-points, bands at 48 k-points) on 4 vCPUs (AMD EPYC), summing to 25 s.", "Our DFT code, HSE06 single point with band energies (8 atoms, 5×5×5 k-mesh, bands at 2 k-points): 45 s on 16 vCPUs (AMD EPYC).", "Our DFT code, r²SCAN DFPT permittivity and Born charges with their ground state (8 atoms, 54 k-points): 1.7 min on 4 vCPUs (AMD EPYC).", "Our DFT code, r²SCAN DFPT Γ-point phonons with their ground state (8 atoms, 54 k-points): 9.4 min on 4 vCPUs (AMD EPYC).", "pydefect, finite-size charge corrections, 26 runs: 2 to 3 s each on 4 vCPUs (AMD EPYC), summing to 56 s.", "Its runs, timed or not, include those on the perfect crystal, and any on an element, but not those behind its hull of competing phases."]}}